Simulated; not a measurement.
{"material": "Cu(111) on ZrO₂(210) (polar orthorhombic hafnia structure)", "family": "metal films on oxides and halides", "design": {"metal": "Cu(111)", "substrate": "o-ZrO2(210)"}, "interface": "Cu(111) on ZrO₂(210) (polar orthorhombic hafnia structure)", "metal_structure": "fcc", "model": "A clean film on a clean face, at 0 K. It is strained to a common cell with at least six of its atoms to a layer, and never to a smaller one or a multiple of that, even where the two lattices match, so it usually meets the face at many different sites. The work of adhesion is the work to part them, or twice the metal's surface energy if that is less. The contact angle follows from it by the Young–Dupré equation.", "method": "r²SCAN+rVV10 with PAW at 450 eV, in the DFT code. The learned potential PET-MAD searched for the face's reconstruction and the film's placing, and DFT relaxed the lowest that it found, with the ceramic's lower half held and the film's outer layers rigid. There is no dipole correction. Each material's crystal and surface energy, and an insulator's band edges, were calculated once beforehand, and aren't among this design's timed runs.", "check_against_measurements": {"summary": "The work of adhesion was compared with published wetting, mostly read at second hand (Harding 1970, Ogino 1973, Li 1992, Gladkikh 2015, and others). Nearly all is of liquid drops, whose works were divided by 0.78, the median ratio of the liquids' measured tensions to the calculated surface energies. On 46 pairs, changes were 0.73 J/m² off, against 0.84 for predicting none, but changes of substrate alone were no better than predicting none, and Fe, Co and Ni on silica came out about 1 J/m² too low. So the least change is supported only for a change of metal. A single contact angle, fitted to all pairs, does better, at 0.60. Pairs that reacted in the laboratory were left out, though some are allowed here, such as Ti on MgO. The angle was not scored, and the height and the barrier are unchecked. Three pairs that were found later, on Y₂O₃ and BaTiO₃, were missed by 0.4 to 0.6 J/m², and leave those figures nearly as they are. Only 16 of the listed crystals were compared, so the rest are unchecked, as are films of Sb, Bi and compounds.", "properties": {"work of adhesion": {"bar": "missed, with an error in a change of 0.73 J/m² where at most 0.45 was allowed, and 73% of signs right where 80% were needed", "least_change_taken_as_resolved": "0.8 J/m²"}}, "failed": {"a work of adhesion's change between two substrates": "an error in a change of 0.68 J/m², against a bar of 0.45 and 0.60 for predicting no change"}}, "known_limit": "The work to part is the strained film's, while the metal's surface energy is the unstrained one. The contact angle, the cap on the work of adhesion and any interface energy therefore mix the two, and may be biased where the strain changes the film's area by over 5%, as it does in this cell. The size of that bias wasn't calculated.", "work_of_adhesion_J_per_m2": 1.06, "work_to_part_J_per_m2": 1.06, "work_to_part_before_sides_relax_J_per_m2": 1.33, "work_to_part_by_PET_MAD_J_per_m2": 0.85, "given_back_as_sides_relax_J_per_m2": {"film": 0.06, "ceramic": 0.21}, "contact_angle_degrees": 115, "metal_surface_energy_J_per_m2": 1.85, "ceramic_surface_energy_mean_of_both_faces_J_per_m2": 1.75, "first_layer_above_highest_ceramic_atom_angstrom": 1.79, "first_layer_to_nearest_ceramic_atom": {"Cu–O": {"least_angstrom": 1.93, "mean_angstrom": 2.68, "film_atoms": 20, "film_atoms_near_the_least": 7, "near_means_within_angstrom": 0.35}, "Cu–Zr": {"least_angstrom": 2.68, "mean_angstrom": 3.19, "film_atoms": 20, "film_atoms_near_the_least": 6, "near_means_within_angstrom": 0.35}}, "in_the_top_angstrom_of_a_cell_of_the_bare_face": "4 O and 2 Zr", "area_angstrom2": 116.1, "film_principal_strains": [0.0468, 0.0096], "angle_as_laid_between_film_shortest_in_plane_bond_and_face_shortest_repeat_degrees": 0.0, "k_mesh": [5, 1, 1], "electron_barrier_with_HSE06_edges_eV": 2.06, "ceramic_HSE06_gap_on_its_mesh_eV": 5.52, "barrier_range_over_the_middle_atoms_eV": 0.66, "barrier_definition": "The bulk's HSE06 conduction edge, lined up on the electrostatic potential at the slab's middle atoms, less the slab's r²SCAN+rVV10 Fermi level. The range is the span of those atoms' line-ups. That span is between single sites of a thin, relaxed slab, and isn't the mean's error. In 173 test designs the innermost atoms alone moved the mean by at most about 0.25 eV.", "bulk_HSE06_and_r2SCAN_edges_seconds_on_16_CPUs": 137, "crystals": ["ZrO₂ is indexed in Pca21, with a = 5.271 Å, b = 5.061 Å, c = 5.084 Å, as DFT relaxed it. It started from the Materials Project's entry mp-556605, which PET-MAD relaxed first."], "structure_relaxed_by_PET_MAD": {"cell_angstrom": [[0.0, 5.084, 0.0], [-22.826, 0.0, 0.0], [0.0, 0.0, 27.828]], "elements": ["O", "O", "Zr", "Zr", "Zr", "Zr", "O", "O", "O", "O", "O", "O", "O", "O", "O", "O", "O", "O", "Zr", "Zr", "Zr", "Zr", "O", "O", "O", "O", "Zr", "Zr", "Zr", "Zr", "O", "O", "O", "O", "O", "O", "O", "O", "O", "O", "O", "O", "Zr", "Zr", "Zr", "Zr", "O", "O", "O", "O", "Zr", "Zr", "Zr", "Zr", "O", "O", "O", "O", "O", "O", "O", "O", "O", "O", "O", "O", "Zr", "Zr", "Zr", "Zr", "O", "O", "O", "O", "Zr", "Zr", "Zr", "Zr", "O", "O", "O", "O", "O", "O", "O", "O", "O", "O", "O", "O", "Zr", "Zr", "Zr", "Zr", "O", "O", "Cu", "Cu", "Cu", "Cu", "Cu", "Cu", "Cu", "Cu", "Cu", "Cu", "Cu", "Cu", "Cu", "Cu", "Cu", "Cu", "Cu", "Cu", "Cu", "Cu", "Cu", "Cu", "Cu", "Cu", "Cu", "Cu", "Cu", "Cu", "Cu", "Cu", "Cu", "Cu", "Cu", "Cu", "Cu", "Cu", "Cu", "Cu", "Cu", "Cu", "Cu", "Cu", "Cu", "Cu", "Cu", "Cu", "Cu", "Cu", "Cu", "Cu", "Cu", "Cu", "Cu", "Cu", "Cu", "Cu", "Cu", "Cu", "Cu", "Cu", "Cu", "Cu", "Cu", "Cu", "Cu", "Cu", "Cu", "Cu", "Cu", "Cu", "Cu", "Cu", "Cu", "Cu", "Cu", "Cu", "Cu", "Cu", "Cu", "Cu"], "positions_angstrom": [[-1.14, 0.905, 5.537], [-12.553, 0.905, 5.537], [-11.19, 2.089, 6.309], [-22.603, 2.089, 6.309], [-5.427, 0.148, 6.143], [-16.84, 0.148, 6.143], [-6.975, 1.186, 5.5], [-18.388, 1.186, 5.5], [-3.834, 1.357, 6.306], [-15.247, 1.357, 6.306], [-3.708, 3.948, 6.546], [-15.121, 3.948, 6.546], [-9.582, 0.937, 6.485], [-20.995, 0.937, 6.485], [-9.53, 3.463, 6.622], [-20.943, 3.463, 6.622], [-6.193, 3.498, 6.89], [-17.606, 3.498, 6.89], [-7.883, 2.297, 6.917], [-19.296, 2.297, 6.917], [-2.206, 0.11, 7.046], [-13.618, 0.11, 7.046], [-0.918, 3.475, 7.254], [-12.331, 3.475, 7.254], [-5.745, 0.954, 7.963], [-17.158, 0.954, 7.963], [-4.341, 2.63, 7.973], [-15.754, 2.63, 7.973], [-9.827, 4.919, 8.22], [-21.24, 4.919, 8.22], [-0.275, 0.998, 8.043], [-11.688, 0.998, 8.043], [-8.247, 1.211, 8.626], [-19.659, 1.211, 8.626], [-8.144, 3.771, 8.846], [-19.556, 3.771, 8.846], [-2.832, 1.285, 8.72], [-14.245, 1.285, 8.72], [-2.765, 3.809, 9.026], [-14.178, 3.809, 9.026], [-10.61, 3.28, 9.332], [-22.022, 3.28, 9.332], [-1.084, 2.549, 9.271], [-12.496, 2.549, 9.271], [-6.64, 0.007, 9.559], [-18.053, 0.007, 9.559], [-5.507, 3.253, 9.575], [-16.92, 3.253, 9.575], [-10.097, 0.75, 10.316], [-21.498, 0.756, 10.323], [-8.908, 2.495, 10.347], [-20.318, 2.498, 10.348], [-3.009, 0.046, 10.599], [-14.412, 0.038, 10.61], [-4.899, 0.763, 10.576], [-16.303, 0.756, 10.587], [-1.353, 1.289, 10.9], [-12.771, 1.288, 10.912], [-1.242, 3.845, 11.176], [-12.664, 3.83, 11.189], [-7.382, 1.213, 11.077], [-18.789, 1.215, 11.081], [-7.28, 3.747, 11.279], [-18.685, 3.747, 11.294], [-3.8, 3.543, 11.845], [-15.189, 3.529, 11.9], [-5.634, 2.451, 11.638], [-17.046, 2.444, 11.65], [-11.14, 0.029, 11.928], [-22.557, 0.052, 11.934], [-9.774, 3.464, 11.988], [-21.184, 3.48, 11.987], [-3.156, 0.91, 12.674], [-14.562, 0.901, 12.703], [-1.909, 2.626, 12.762], [-13.314, 2.617, 12.811], [-7.584, 4.909, 12.923], [-19.002, 4.898, 12.95], [-9.325, 0.923, 12.989], [-20.731, 0.928, 13.024], [-5.963, 1.0, 13.227], [-17.365, 0.979, 13.227], [-5.928, 3.564, 13.396], [-17.324, 3.545, 13.416], [-0.376, 1.417, 13.308], [-11.802, 1.348, 13.335], [-0.302, 3.907, 13.68], [-11.726, 3.821, 13.659], [-8.499, 3.78, 14.464], [-19.873, 3.737, 14.487], [-10.13, 2.58, 13.852], [-21.542, 2.62, 13.842], [-4.358, 4.754, 13.722], [-15.769, 4.75, 13.732], [-2.969, 3.351, 14.304], [-14.362, 3.344, 14.466], [-11.824, 3.32, 16.206], [-11.856, 5.863, 16.173], [-14.186, 4.528, 16.192], [-16.541, 3.206, 16.284], [-14.256, 7.044, 16.09], [-16.489, 5.744, 16.287], [-18.764, 4.456, 16.156], [-20.991, 3.224, 16.388], [-18.739, 6.976, 16.256], [-21.046, 5.8, 16.275], [-23.257, 4.431, 16.023], [-25.606, 3.23, 16.213], [-23.263, 6.967, 16.271], [-25.612, 5.776, 16.297], [-27.888, 4.566, 16.389], [-30.137, 3.272, 16.113], [-27.882, 7.041, 16.236], [-30.111, 5.842, 16.307], [-9.555, 4.552, 16.17], [-9.615, 7.022, 16.42], [-10.425, 3.262, 18.273], [-10.433, 5.732, 18.266], [-12.707, 4.533, 18.217], [-14.969, 3.238, 18.242], [-12.712, 7.081, 18.18], [-14.937, 5.796, 18.208], [-17.284, 4.491, 18.251], [-19.501, 3.215, 18.3], [-17.256, 7.037, 18.281], [-19.533, 5.738, 18.238], [-21.868, 4.502, 18.254], [-24.114, 3.218, 18.2], [-21.818, 7.038, 18.295], [-24.092, 5.726, 18.228], [-26.358, 4.478, 18.292], [-28.712, 3.222, 18.231], [-26.383, 7.057, 18.256], [-28.668, 5.795, 18.318], [-30.954, 4.508, 18.245], [-30.924, 7.071, 18.285], [-8.924, 3.23, 20.272], [-8.924, 5.772, 20.272], [-11.206, 4.501, 20.272], [-13.489, 3.23, 20.272], [-11.206, 7.043, 20.272], [-13.489, 5.772, 20.272], [-15.772, 4.501, 20.272], [-18.054, 3.23, 20.272], [-15.772, 7.043, 20.272], [-18.054, 5.772, 20.272], [-20.337, 4.501, 20.272], [-22.619, 3.23, 20.272], [-20.337, 7.043, 20.272], [-22.619, 5.772, 20.272], [-24.902, 4.501, 20.272], [-27.184, 3.23, 20.272], [-24.902, 7.043, 20.272], [-27.184, 5.772, 20.272], [-29.467, 4.501, 20.272], [-29.467, 7.043, 20.272], [-11.967, 3.23, 22.328], [-11.967, 5.772, 22.328], [-14.25, 4.501, 22.328], [-16.532, 3.23, 22.328], [-14.25, 7.043, 22.328], [-16.532, 5.772, 22.328], [-18.815, 4.501, 22.328], [-21.098, 3.23, 22.328], [-18.815, 7.043, 22.328], [-21.098, 5.772, 22.328], [-23.38, 4.501, 22.328], [-25.663, 3.23, 22.328], [-23.38, 7.043, 22.328], [-25.663, 5.772, 22.328], [-27.945, 4.501, 22.328], [-30.228, 3.23, 22.328], [-27.945, 7.043, 22.328], [-30.228, 5.772, 22.328], [-9.685, 4.501, 22.328], [-9.685, 7.043, 22.328]]}, "structure_relaxed_by_DFT": {"cell_angstrom": [[0.0, 5.084, 0.0], [-22.826, 0.0, 0.0], [0.0, 0.0, 27.828]], "elements": ["O", "O", "Zr", "Zr", "Zr", "Zr", "O", "O", "O", "O", "O", "O", "O", "O", "O", "O", "O", "O", "Zr", "Zr", "Zr", "Zr", "O", "O", "O", "O", "Zr", "Zr", "Zr", "Zr", "O", "O", "O", "O", "O", "O", "O", "O", "O", "O", "O", "O", "Zr", "Zr", "Zr", "Zr", "O", "O", "O", "O", "Zr", "Zr", "Zr", "Zr", "O", "O", "O", "O", "O", "O", "O", "O", "O", "O", "O", "O", "Zr", "Zr", "Zr", "Zr", "O", "O", "O", "O", "Zr", "Zr", "Zr", "Zr", "O", "O", "O", "O", "O", "O", "O", "O", "O", "O", "O", "O", "Zr", "Zr", "Zr", "Zr", "O", "O", "Cu", "Cu", "Cu", "Cu", "Cu", "Cu", "Cu", "Cu", "Cu", "Cu", "Cu", "Cu", "Cu", "Cu", "Cu", "Cu", "Cu", "Cu", "Cu", "Cu", "Cu", "Cu", "Cu", "Cu", "Cu", "Cu", "Cu", "Cu", "Cu", "Cu", "Cu", "Cu", "Cu", "Cu", "Cu", "Cu", "Cu", "Cu", "Cu", "Cu", "Cu", "Cu", "Cu", "Cu", "Cu", "Cu", "Cu", "Cu", "Cu", "Cu", "Cu", "Cu", "Cu", "Cu", "Cu", "Cu", "Cu", "Cu", "Cu", "Cu", "Cu", "Cu", "Cu", "Cu", "Cu", "Cu", "Cu", "Cu", "Cu", "Cu", "Cu", "Cu", "Cu", "Cu", "Cu", "Cu", "Cu", "Cu", "Cu", "Cu"], "positions_angstrom": [[-1.14, 0.905, 5.537], [-12.553, 0.905, 5.537], [-11.19, 2.089, 6.309], [-22.603, 2.089, 6.309], [-5.427, 0.148, 6.143], [-16.84, 0.148, 6.143], [-6.975, 1.186, 5.5], [-18.388, 1.186, 5.5], [-3.834, 1.357, 6.306], [-15.247, 1.357, 6.306], [-3.708, 3.948, 6.546], [-15.121, 3.948, 6.546], [-9.582, 0.937, 6.485], [-20.995, 0.937, 6.485], [-9.53, 3.463, 6.622], [-20.943, 3.463, 6.622], [-6.193, 3.498, 6.89], [-17.606, 3.498, 6.89], [-7.883, 2.297, 6.917], [-19.296, 2.297, 6.917], [-2.206, 0.11, 7.046], [-13.618, 0.11, 7.046], [-0.918, 3.475, 7.254], [-12.331, 3.475, 7.254], [-5.745, 0.954, 7.963], [-17.158, 0.954, 7.963], [-4.341, 2.63, 7.973], [-15.754, 2.63, 7.973], [-9.827, 4.919, 8.22], [-21.24, 4.919, 8.22], [-0.275, 0.998, 8.043], [-11.688, 0.998, 8.043], [-8.247, 1.211, 8.626], [-19.659, 1.211, 8.626], [-8.144, 3.771, 8.846], [-19.556, 3.771, 8.846], [-2.832, 1.285, 8.72], [-14.245, 1.285, 8.72], [-2.765, 3.809, 9.026], [-14.178, 3.809, 9.026], [-10.61, 3.28, 9.332], [-22.022, 3.28, 9.332], [-1.084, 2.549, 9.271], [-12.496, 2.549, 9.271], [-6.64, 0.007, 9.559], [-18.053, 0.007, 9.559], [-5.507, 3.253, 9.575], [-16.92, 3.253, 9.575], [-10.098, 0.75, 10.296], [-21.501, 0.756, 10.298], [-8.91, 2.493, 10.357], [-20.318, 2.493, 10.354], [-3.008, 0.044, 10.609], [-14.411, 0.04, 10.62], [-4.899, 0.76, 10.562], [-16.303, 0.755, 10.569], [-1.35, 1.29, 10.894], [-12.766, 1.289, 10.902], [-1.238, 3.844, 11.145], [-12.662, 3.833, 11.172], [-7.378, 1.219, 11.067], [-18.788, 1.218, 11.069], [-7.268, 3.755, 11.277], [-18.669, 3.752, 11.286], [-3.792, 3.534, 11.831], [-15.19, 3.529, 11.886], [-5.63, 2.448, 11.648], [-17.046, 2.436, 11.658], [-11.139, 0.035, 11.93], [-22.557, 0.05, 11.93], [-9.755, 3.482, 11.977], [-21.149, 3.502, 11.975], [-3.158, 0.905, 12.661], [-14.57, 0.905, 12.681], [-1.901, 2.63, 12.753], [-13.317, 2.626, 12.803], [-7.587, 4.903, 12.929], [-19.016, 4.879, 12.951], [-9.323, 0.943, 12.962], [-20.731, 0.948, 12.989], [-5.957, 0.995, 13.212], [-17.367, 0.966, 13.207], [-5.921, 3.559, 13.399], [-17.325, 3.531, 13.421], [-0.379, 1.399, 13.31], [-11.805, 1.356, 13.33], [-0.302, 3.889, 13.599], [-11.719, 3.836, 13.617], [-8.504, 3.787, 14.441], [-19.894, 3.75, 14.464], [-10.137, 2.588, 13.85], [-21.557, 2.619, 13.83], [-4.353, 4.749, 13.725], [-15.774, 4.744, 13.725], [-2.952, 3.356, 14.294], [-14.35, 3.356, 14.443], [-11.817, 3.289, 16.254], [-11.854, 5.838, 16.2], [-14.169, 4.528, 16.188], [-16.534, 3.211, 16.292], [-14.23, 7.052, 16.116], [-16.47, 5.745, 16.29], [-18.76, 4.462, 16.168], [-20.993, 3.229, 16.381], [-18.723, 6.974, 16.276], [-21.036, 5.81, 16.284], [-23.266, 4.463, 16.169], [-25.608, 3.243, 16.211], [-23.257, 6.996, 16.29], [-25.608, 5.785, 16.3], [-27.884, 4.57, 16.385], [-30.145, 3.262, 16.119], [-27.885, 7.043, 16.241], [-30.111, 5.835, 16.317], [-9.564, 4.538, 16.18], [-9.61, 7.007, 16.418], [-10.41, 3.255, 18.275], [-10.432, 5.732, 18.27], [-12.711, 4.522, 18.219], [-14.968, 3.234, 18.236], [-12.718, 7.069, 18.2], [-14.941, 5.786, 18.212], [-17.282, 4.491, 18.25], [-19.502, 3.216, 18.286], [-17.251, 7.033, 18.276], [-19.538, 5.737, 18.242], [-21.85, 4.507, 18.262], [-24.124, 3.224, 18.219], [-21.816, 7.045, 18.295], [-24.1, 5.744, 18.238], [-26.363, 4.486, 18.287], [-28.711, 3.233, 18.226], [-26.391, 7.064, 18.252], [-28.671, 5.799, 18.313], [-30.954, 4.507, 18.239], [-30.925, 7.073, 18.28], [-8.934, 3.23, 20.258], [-8.934, 5.772, 20.258], [-11.217, 4.501, 20.258], [-13.5, 3.23, 20.258], [-11.217, 7.043, 20.258], [-13.5, 5.772, 20.258], [-15.782, 4.501, 20.258], [-18.065, 3.23, 20.258], [-15.782, 7.043, 20.258], [-18.065, 5.772, 20.258], [-20.347, 4.501, 20.258], [-22.63, 3.23, 20.258], [-20.347, 7.043, 20.258], [-22.63, 5.772, 20.258], [-24.912, 4.501, 20.258], [-27.195, 3.23, 20.258], [-24.912, 7.043, 20.258], [-27.195, 5.772, 20.258], [-29.478, 4.501, 20.258], [-29.478, 7.043, 20.258], [-11.978, 3.23, 22.314], [-11.978, 5.772, 22.314], [-14.26, 4.501, 22.314], [-16.543, 3.23, 22.314], [-14.26, 7.043, 22.314], [-16.543, 5.772, 22.314], [-18.826, 4.501, 22.314], [-21.108, 3.23, 22.314], [-18.826, 7.043, 22.314], [-21.108, 5.772, 22.314], [-23.391, 4.501, 22.314], [-25.673, 3.23, 22.314], [-23.391, 7.043, 22.314], [-25.673, 5.772, 22.314], [-27.956, 4.501, 22.314], [-30.238, 3.23, 22.314], [-27.956, 7.043, 22.314], [-30.238, 5.772, 22.314], [-9.695, 4.501, 22.314], [-9.695, 7.043, 22.314]]}, "run_times": ["search of a film's placings with PET-MAD (176 atoms): 158 s on 16 vCPUs (AMD EPYC).", "r²SCAN+rVV10 relaxation of a slab, 5 runs (80 to 176 atoms): 102 to 379 s each on 16 vCPUs (AMD EPYC, Intel Xeon).", "r²SCAN+rVV10 levels of a slab (176 atoms): 173 s on 16 vCPUs (AMD EPYC)."]}